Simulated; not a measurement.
{"material": "amorphous SiO₂/largely crystalline HfO₂ with an oxide layer of 75% Sr and 25% Ba", "family": "dipole layers between amorphous silica and largely crystalline hafnia", "design": {"dopant": "Ba", "codopant": "Sr", "share": 75}, "added_cations_1e14_per_cm2": {"Ba": 1.81, "Sr": 5.44}, "method": "Learned potentials made this structure. NEP89 quenched the two films, and PET-MAD relaxed them, and then, with every mass set to 25 u, melted the middle of the stack at 5000 K, held it at 3200 K for 4.5 ps, cooled it to 1400 K in 9 ps and then to 100 K, and relaxed it. r²SCAN at 500 eV (PAW, Γ point, dipole correction) then relaxed it for up to 12 steps, towards 0.12 eV/Å. Atoms tagged 0 stayed where the potentials put them, and those tagged 2 moved as one body. The undoped stacks' and crystalline oxides' values were calculated beforehand in the DFT code, with the same PAW files. A threshold shift is the vacuum step of a blank, which is the same stack with a layer of HfO₂, less this stack's.", "check_against_measurements": "This method missed its check: for six elements, differences between mean shifts were 0.32 V off, where 0.25 was allowed and predicting no change gives 0.44. That supports a large change's direction, and not its size. The other quantities are unchecked. No measured shift was compared for Ba. Measured with Sr alone, in other stacks: the most negative of five caps of unknown dose (Kirsch et al., Applied Physics Letters, 2008), whose shifts were 0.25 to 0.6 V in size (Sivasubramani et al., VLSI Symposium 2007).", "limits": "There is no silicon channel, gate metal or fixed charge, and the layer was put at the interface by hand. The potentials have no explicit long-range electrostatics. PET-MAD's energies favour large dipoles more than r²SCAN's do, so it probably exaggerates differences between layers. The slab's free faces can set its gap. The melt's height is fixed by an assumed volume for each oxide, which the added thickness mostly repeats.", "note": "This is one small glass. Its step scatters from glass to glass by 0.6 to 1.2 V, depending on the layer, so only the mean of many is a prediction. A state's shares are as the DFT code divides it among the atoms, and another division would give other shares.", "zero_of_the_shifts": "The blank only adds HfO₂ to HfO₂, which should shift nothing, yet its vacuum step lies 0.26 ± 0.05 V from that of the stack with no layer, for an unknown cause. So the zero of these shifts is unsure by about that much, and those from the blank were mostly more negative than the measured ones.", "threshold_shift_of_all_cells_V": {"mean": -1.08, "standard_error": 0.088, "cells": 127, "mean_from_the_stack_with_no_layer": -0.823}, "r2SCAN": {"vacuum_step_hafnia_less_silica_eV": -0.406, "slab_gap_eV": 4.208, "highest_filled_state_shares": {"O": 0.95, "Si": 0.0, "Hf": 0.05, "Sr": 0.0, "Ba": 0.0}, "lowest_empty_state_shares": {"O": 0.67, "Si": 0.15, "Hf": 0.03, "Sr": 0.12, "Ba": 0.03}, "threshold_shift_V": -1.517, "largest_force_left_eV_per_angstrom": 0.093, "dopants": {"Ba": {"effective_coordination_number": 5.97, "oxygen_bond_angstrom": 2.81, "share_of_its_oxygens_on_Si": 0.64, "share_of_its_oxygens_on_Hf": 0.57}, "Sr": {"effective_coordination_number": 5.04, "oxygen_bond_angstrom": 2.489, "share_of_its_oxygens_on_Si": 0.59, "share_of_its_oxygens_on_Hf": 0.63}}, "Si_O_Si_bridges": 39, "oxygens_on_one_Si": 18, "O_O_bonds": 0}, "structure_from_the_learned_potentials": {"cell_angstrom": [10.5, 10.5, 29.0], "elements": "O O O O O Si O Si O O O O Si O Si O Si O Si O O O O Si O Si Si Si O Si O O O Si O Si Si O Si Si O O Si O O Si O Si O O O O O O O Si Si O O O O Si O O O O O O Si O O Si O O O O Hf O Hf Hf Hf Hf O O O O O O O Hf O O O O O O Hf O Hf Hf O O O O O O Hf O O O O Hf O Hf O O O Hf O Hf O O O O Hf O O O O O Hf Hf Hf O O Hf Hf O O Hf O Hf Hf Hf O O O Sr O Sr Sr Ba O Ba O Sr Sr O Sr O", "tags": "1110100010101001100111111110100100011111110100100011001110100000010000101121112222212122212111212212111121221121212122222211221222121111121121121111111111111111", "positions_angstrom": [[4.434, 1.801, 10.23], [2.652, 7.558, 9.68], [9.794, 7.541, 10.883], [7.817, 4.798, 7.884], [0.478, 2.411, 10.01], [1.522, 1.25, 6.133], [5.402, 3.393, 7.627], [4.64, 0.647, 6.264], [5.808, 10.47, 12.637], [2.52, 8.545, 5.313], [3.707, 4.872, 9.609], [1.077, 5.396, 6.614], [4.475, 0.488, 9.368], [9.558, 6.74, 7.845], [8.636, 4.002, 6.728], [7.68, 0.598, 10.906], [2.946, 6.155, 10.469], [3.071, 0.876, 6.019], [10.462, 2.067, 8.486], [3.9, 6.242, 11.729], [1.415, 5.658, 10.904], [7.56, 6.785, 9.614], [9.423, 2.273, 15.126], [10.32, 5.937, 11.224], [10.229, 0.056, 10.902], [8.917, 0.163, 9.936], [6.482, 10.027, 11.302], [1.106, 8.886, 6.03], [9.844, 5.804, 12.73], [4.436, 5.568, 5.632], [0.708, 10.421, 5.57], [9.157, 1.124, 8.711], [4.964, 9.688, 5.631], [10.241, 6.297, 6.426], [1.336, 2.779, 5.528], [9.143, 6.873, 19.153], [3.016, 1.75, 15.034], [8.632, 8.274, 19.692], [0.096, 1.651, 14.229], [6.205, 8.284, 14.995], [3.026, 0.125, 14.981], [9.498, 5.14, 10.013], [2.011, 4.146, 6.16], [8.562, 9.227, 9.293], [1.316, 8.785, 7.657], [4.153, 4.334, 8.112], [10.205, 2.02, 12.63], [5.995, 3.208, 6.103], [0.04, 7.7, 5.648], [4.352, 5.691, 7.253], [2.042, 1.155, 11.837], [7.5, 7.489, 14.481], [7.597, 3.036, 5.997], [9.241, 5.176, 5.758], [3.021, 10.163, 9.308], [0.568, 1.415, 11.355], [8.345, 8.015, 10.306], [9.753, 3.099, 7.469], [7.368, 8.568, 11.513], [5.626, 4.54, 5.238], [3.855, 8.33, 7.552], [4.02, 8.399, 5.922], [4.667, 7.1, 5.186], [5.421, 1.825, 5.499], [1.115, 1.322, 7.678], [5.458, 9.823, 10.073], [2.792, 3.655, 7.513], [5.012, 0.698, 7.848], [2.661, 8.774, 8.574], [3.067, 4.83, 5.118], [1.535, 2.316, 14.599], [8.626, 5.834, 8.814], [0.167, 0.015, 14.347], [5.77, 8.421, 19.059], [2.281, 2.023, 23.881], [2.178, 8.158, 14.076], [4.166, 4.366, 19.783], [5.878, 5.77, 20.126], [7.531, 8.421, 23.454], [2.28, 5.835, 22.358], [0.531, 8.422, 23.456], [0.531, 3.17, 23.456], [7.531, 6.948, 22.066], [0.898, 4.879, 17.946], [0.53, 9.672, 21.872], [6.33, 4.294, 13.922], [0.532, 1.699, 22.066], [5.782, 7.276, 23.88], [0.531, 4.422, 21.873], [5.729, 0.5, 16.807], [9.279, 9.715, 23.827], [6.126, 5.006, 16.839], [6.399, 9.852, 15.328], [2.436, 7.677, 16.692], [9.28, 2.023, 23.88], [1.192, 10.487, 17.279], [4.032, 8.421, 23.457], [7.53, 1.698, 22.066], [7.43, 9.876, 19.761], [5.78, 5.834, 22.358], [9.044, 0.447, 20.186], [0.644, 2.034, 18.773], [2.219, 5.467, 20.221], [5.848, 3.278, 19.46], [2.28, 7.274, 23.882], [6.244, 2.188, 16.024], [5.78, 0.585, 22.355], [9.281, 7.274, 23.881], [10.266, 8.046, 15.595], [2.776, 3.083, 19.331], [4.029, 4.42, 21.875], [0.632, 3.854, 19.558], [7.53, 9.672, 21.87], [2.019, 6.576, 18.432], [4.029, 9.671, 21.873], [9.333, 5.701, 20.272], [2.278, 9.716, 23.83], [2.28, 0.586, 22.356], [0.531, 6.949, 22.067], [9.281, 0.586, 22.355], [5.78, 2.025, 23.881], [5.78, 4.466, 23.832], [2.645, 8.159, 19.495], [3.971, 5.763, 18.264], [7.53, 3.17, 23.456], [4.031, 1.698, 22.067], [5.713, 0.283, 20.32], [4.03, 6.947, 22.07], [7.528, 4.422, 21.873], [2.278, 4.465, 23.833], [7.474, 4.338, 19.77], [9.281, 5.835, 22.357], [3.534, 7.133, 15.101], [7.299, 0.198, 17.9], [9.058, 3.441, 19.095], [1.286, 9.254, 15.674], [4.103, 9.498, 19.757], [9.28, 4.464, 23.829], [2.533, 0.373, 20.081], [5.816, 6.602, 18.074], [5.781, 9.716, 23.829], [2.455, 1.365, 18.251], [5.192, 3.922, 15.454], [4.031, 3.17, 23.457], [3.396, 2.263, 16.554], [7.93, 6.14, 18.285], [4.13, 2.45, 14.077], [9.587, 8.406, 13.387], [5.0, 8.001, 13.896], [6.177, 6.264, 12.558], [3.434, 9.76, 12.668], [7.287, 1.932, 13.566], [3.697, 5.23, 14.969], [9.293, 5.684, 15.747], [0.042, 7.252, 18.45], [3.399, 3.174, 11.811], [9.234, 1.597, 17.511], [4.137, 0.059, 17.989], [0.445, 9.509, 19.518], [5.379, 7.631, 16.297]]}, "structure_after_r2SCAN": {"cell_angstrom": [10.5, 10.5, 29.0], "elements": "O O O O O Si O Si O O O O Si O Si O Si O Si O O O O Si O Si Si Si O Si O O O Si O Si Si O Si Si O O Si O O Si O Si O O O O O O O Si Si O O O O Si O O O O O O Si O O Si O O O O Hf O Hf Hf Hf Hf O O O O O O O Hf O O O O O O Hf O Hf Hf O O O O O O Hf O O O O Hf O Hf O O O Hf O Hf O O O O Hf O O O O O Hf Hf Hf O O Hf Hf O O Hf O Hf Hf Hf O O O Sr O Sr Sr Ba O Ba O Sr Sr O Sr O", "tags": "1110100010101001100111111110100100011111110100100011001110100000010000101121112222212122212111212212111121221121212122222211221222121111121121121111111111111111", "positions_angstrom": [[4.419, 1.808, 10.218], [2.642, 7.565, 9.674], [9.778, 7.539, 10.847], [7.817, 4.798, 7.884], [0.447, 2.46, 9.988], [1.522, 1.25, 6.133], [5.402, 3.393, 7.627], [4.64, 0.647, 6.264], [5.795, 10.527, 12.56], [2.52, 8.545, 5.313], [3.684, 4.883, 9.588], [1.077, 5.396, 6.614], [4.458, 0.494, 9.359], [9.558, 6.74, 7.845], [8.636, 4.002, 6.728], [7.658, 0.62, 10.819], [2.916, 6.16, 10.459], [3.071, 0.876, 6.019], [10.462, 2.067, 8.486], [3.865, 6.207, 11.721], [1.385, 5.668, 10.88], [7.552, 6.792, 9.589], [9.366, 2.373, 15.061], [10.295, 5.944, 11.218], [10.217, 0.098, 10.876], [8.917, 0.166, 9.895], [6.471, 10.054, 11.243], [1.106, 8.886, 6.03], [9.816, 5.826, 12.72], [4.436, 5.568, 5.632], [0.708, 10.421, 5.57], [9.165, 1.113, 8.663], [4.964, 9.688, 5.631], [10.241, 6.297, 6.426], [1.336, 2.779, 5.528], [9.059, 7.004, 19.007], [2.947, 1.839, 14.949], [8.557, 8.4, 19.558], [0.031, 1.738, 14.165], [6.126, 8.393, 14.857], [2.972, 0.216, 14.921], [9.478, 5.133, 10.013], [2.011, 4.146, 6.16], [8.584, 9.226, 9.251], [1.316, 8.785, 7.657], [4.153, 4.334, 8.112], [10.133, 2.104, 12.567], [5.995, 3.208, 6.103], [0.04, 7.7, 5.648], [4.352, 5.691, 7.253], [2.003, 1.248, 11.808], [7.422, 7.573, 14.386], [7.597, 3.036, 5.997], [9.241, 5.176, 5.758], [3.007, 10.171, 9.295], [0.526, 1.478, 11.336], [8.338, 8.028, 10.27], [9.753, 3.099, 7.469], [7.359, 8.605, 11.459], [5.626, 4.54, 5.238], [3.855, 8.33, 7.552], [4.02, 8.399, 5.922], [4.667, 7.1, 5.186], [5.421, 1.825, 5.499], [1.115, 1.322, 7.678], [5.439, 9.817, 10.028], [2.792, 3.655, 7.513], [5.012, 0.698, 7.848], [2.661, 8.774, 8.574], [3.067, 4.83, 5.118], [1.472, 2.41, 14.508], [8.626, 5.834, 8.814], [0.11, 0.107, 14.251], [5.675, 8.537, 18.897], [2.19, 2.148, 23.727], [2.1, 8.275, 13.922], [4.082, 4.492, 19.636], [5.784, 5.898, 19.972], [7.44, 8.546, 23.3], [2.188, 5.959, 22.205], [0.44, 8.547, 23.303], [0.44, 3.295, 23.302], [7.44, 7.073, 21.912], [0.825, 4.996, 17.772], [0.439, 9.797, 21.718], [6.229, 4.306, 13.749], [0.44, 1.824, 21.913], [5.691, 7.401, 23.726], [0.44, 4.547, 21.72], [5.624, 0.592, 16.663], [9.188, 9.84, 23.674], [6.092, 5.168, 16.622], [6.329, 9.961, 15.184], [2.386, 7.76, 16.52], [9.189, 2.148, 23.726], [1.109, 10.59, 17.167], [3.94, 8.546, 23.304], [7.439, 1.823, 21.912], [7.331, 9.988, 19.614], [5.689, 5.959, 22.204], [8.939, 0.581, 20.006], [0.551, 2.181, 18.636], [2.129, 5.595, 20.054], [5.762, 3.426, 19.276], [2.189, 7.399, 23.729], [6.154, 2.297, 15.923], [5.689, 0.71, 22.202], [9.19, 7.399, 23.728], [10.212, 8.14, 15.509], [2.698, 3.204, 19.202], [3.938, 4.545, 21.721], [0.558, 4.003, 19.406], [7.439, 9.796, 21.716], [1.956, 6.697, 18.267], [3.938, 9.796, 21.719], [9.249, 5.836, 20.123], [2.187, 9.841, 23.677], [2.189, 0.71, 22.203], [0.44, 7.074, 21.913], [9.19, 0.711, 22.201], [5.689, 2.15, 23.727], [5.689, 4.591, 23.679], [2.559, 8.282, 19.316], [3.901, 5.86, 18.094], [7.439, 3.295, 23.303], [3.94, 1.823, 21.914], [5.623, 0.403, 20.167], [3.939, 7.072, 21.916], [7.437, 4.546, 21.719], [2.186, 4.59, 23.679], [7.383, 4.477, 19.62], [9.19, 5.96, 22.204], [3.458, 7.217, 14.911], [7.185, 0.284, 17.747], [8.97, 3.62, 18.911], [1.228, 9.345, 15.585], [4.017, 9.62, 19.612], [9.189, 4.589, 23.676], [2.437, 0.491, 19.941], [5.731, 6.729, 17.912], [5.69, 9.841, 23.676], [2.359, 1.49, 18.136], [5.129, 4.02, 15.325], [3.94, 3.295, 23.304], [3.324, 2.396, 16.446], [7.838, 6.29, 18.142], [4.068, 2.492, 13.976], [9.538, 8.466, 13.333], [4.944, 8.091, 13.736], [6.157, 6.309, 12.487], [3.413, 9.91, 12.614], [7.25, 1.974, 13.504], [3.629, 5.313, 14.803], [9.251, 5.729, 15.721], [-0.034, 7.361, 18.309], [3.392, 3.264, 11.788], [9.109, 1.714, 17.437], [4.044, 0.184, 17.857], [0.354, 9.618, 19.379], [5.266, 7.772, 16.147]]}, "run_times": ["melt and quench of 2 cells with the learned potential PET-MAD, 64 runs (160 atoms): 2,636 to 7,212 s each on 4 vCPUs (AMD EPYC, Intel Xeon).", "r²SCAN relaxation, 127 runs (160 atoms): 93 to 1,221 s each on 16 vCPUs (AMD EPYC, Intel Xeon).", "HSE06 single point, 4 runs (160 atoms): 686 to 1,504 s each on 16 vCPUs (AMD EPYC, Intel Xeon)."]}